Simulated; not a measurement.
{"formula": "C14H11ClN2OS", "space_group": "P-1", "property": "band gap", "method": {"name": "HSE06, without phonons or spin–orbit coupling, but for the values that name the coupling", "program": "dft", "known_error": ""}, "notes": ["Coordinates of k are in the reciprocal axes of the conventional cell."], "structure": {"cell": {"a": 3.844, "b": 12.253, "c": 14.765, "alpha": 65.58, "beta": 90.42, "gamma": 82.92}, "sites": [["C", "2i", -0.0024, 0.1392, 0.266], ["C", "2i", 0.0093, 0.1189, 0.1796], ["C", "2i", 0.1079, 0.9471, 0.6469], ["C", "2i", 0.0943, 0.9878, 0.8183], ["C", "2i", 0.2021, 0.0531, 0.6458], ["C", "2i", 0.1998, 0.0738, 0.7314], ["C", "2i", 0.2392, 0.304, 0.0582], ["C", "2i", 0.2521, 0.6175, 0.3537], ["C", "2i", 0.345, 0.6845, 0.258], ["C", "2i", 0.3472, 0.4923, 0.3979], ["C", "2i", 0.3641, 0.297, 0.8949], ["C", "2i", 0.3663, 0.4983, 0.749], ["C", "2i", 0.4598, 0.565, 0.6531], ["C", "2i", 0.4667, 0.3733, 0.7942], ["H", "2i", 0.0746, 0.2212, 0.2654], ["H", "2i", 0.1157, 0.931, 0.5801], ["H", "2i", 0.0924, 1.0042, 0.8852], ["H", "2i", 0.1044, 0.6627, 0.3938], ["H", "2i", 0.1414, 0.1629, 0.0347], ["H", "2i", 0.2061, 0.5435, 0.7868], ["H", "2i", 0.2688, 0.7815, 0.2216], ["H", "2i", 0.2732, 0.4396, 0.4726], ["H", "2i", 0.279, 0.1558, 0.7307], ["H", "2i", 0.3768, 0.662, 0.6181], ["H", "2i", 0.4136, 0.4348, 0.9384], ["O", "2i", 0.3116, 0.1915, 0.9184], ["N", "2i", 0.1201, 0.1967, 0.0879], ["N", "2i", 0.3344, 0.3515, 0.9598], ["S", "2i", 0.287, 0.3836, 0.1244], ["Cl", "2i", 0.3219, 0.1629, 0.5353]], "relaxed_in": "r²SCAN+rVV10", "starting_structure": "a measured one from the Crystallography Open Database"}, "values": {"band_gap_eV": 3.23, "gap_type": "direct", "valence_top_at": "zone-boundary point k = (0, 0, 0.5)", "conduction_bottom_at": "zone-boundary point k = (0, 0, 0.5)", "least_direct_gap_eV": 3.23, "band_gap_with_spin_orbit_eV": 3.22}, "ground_state": {"method": "r²SCAN+rVV10", "program": "dft", "energy_above_hull_meV_per_atom": 236, "band_gap_eV": 2.49, "magnetic_order": "none"}, "notes_on_the_results": {"notes": ["The gap with spin–orbit coupling is HSE06's, less the 0.01 eV that the coupling takes from the gap in r²SCAN on this structure."]}, "run_times": {"this_property": ["HSE06 single point with band energies (60 atoms, 20 k-points, bands at 6 k-points): 56 s on 32 vCPUs (Intel Xeon).", "r²SCAN single point, 2 runs (60 atoms): 8 s (20 k-points) and 11 s (72 k-points) on 16 vCPUs (AMD EPYC).", "r²SCAN single point with band energies, 3 runs (60 atoms, 20 k-points): from 21 s (bands at 15 k-points) to 34 s (bands at 66 k-points) on 16 vCPUs (Intel Xeon), summing to 88 s.", "r²SCAN+SOC single point with band energies (60 atoms, 20 k-points, with a search for the band edges over many further k-points): 50 s on 16 vCPUs (Intel Xeon).", "Together these used 72 vCPU-minutes.", "Of these, the runs added for a study of the band edges with spin–orbit coupling (methods run: r²SCAN, r²SCAN+SOC) used 42 vCPU-minutes.", "A calculation may also rest on runs that weren't added for it."]}}